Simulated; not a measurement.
{"formula": "Ti2MnFe3", "space_group": "P6_3/mmc", "property": "Bader charges", "method": {"name": "r²SCAN, with Bader's analysis of the density", "program": "our DFT code", "known_error": "In our tests on over 100 crystals, our DFT code's and VASP's mean charges of an element differed by 0.01 e in the median, and by about 0.3 e at most, in perchlorates, where our DFT code's match a calculation with all the electrons."}, "notes": ["A Bader charge is not an oxidation state: in a salt it's usually smaller, and in an alloy it also counts how the atoms share the space.", "Our own script averages the atoms' charges, and gives any maximum of the density on a bond between two like atoms of a non-metal or metalloid to those atoms.", "Electrons between the atoms, as in an electride, count as an atom's unless the density has a maximum there.", "The remaining notes are on the crystal's structure and ground state.", "r²SCAN puts the magnetic metals Cr, Fe and Co too low in energy beside many of their compounds, so one that has been made can seem unstable, most of all where that element is among its competing phases.", "r²SCAN can give a metal moments that are too large, or that the real one lacks, and can choose the wrong order."], "structure": {"cell": {"a": 4.817, "c": 8.075}, "sites": [["Ti", "4f", "1/3", "2/3", 0.0634], ["Mn", "2a", 0, 0, 0], ["Fe", "6h", 0.8308, 0.6616, 0.25]], "relaxed_in": "r²SCAN", "starting_structure": "a calculated one from the Open Quantum Materials Database"}, "values": {"mean_charges_e": {"Ti": 1.25, "Mn": -0.41, "Fe": -0.69}, "mean_basin_volumes_Å3": {"Ti": 11.1, "Mn": 14.4, "Fe": 14.8}}, "ground_state": {"method": "r²SCAN", "program": "our DFT code", "energy_above_hull_meV_per_atom": 18, "magnetic_order": "ferrimagnetic"}, "run_times": {"this_property": ["Our DFT code, r²SCAN single point with Bader charges (12 atoms, 600 k-points, spin-polarised): 29 s on 16 vCPUs (AMD EPYC)."]}}